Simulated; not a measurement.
{"formula": "CoPS", "space_group": "Pca2_1", "property": "refractive index and optical absorption", "method": {"name": "r²SCAN by independent particles, moved to HSE06's gap, without excitons, local fields, phonons or spin–orbit coupling", "program": "dft", "known_error": "In our tests on 54 crystals with direct gaps over 1.2 eV, it missed the refractive index measured below the gap by 3% on average, while Abbe numbers were about a quarter too high, and absorption near the edge was often only half the measured."}, "notes": ["The onsets share the error of HSE06's gap. In our tests on eight compounds of Cr, Fe, Co or Ni without moments, HSE06's gap was always wider than the measured one, by 0.5 to 2.3 eV, about as much as it lay above plain r²SCAN's.", "Coordinates of k are in the reciprocal axes of the conventional cell.", "The remaining notes are on the crystal's structure and ground state.", "The gap in r²SCAN is typically 20 to 30% too narrow, by our tests."], "caution": "Some of these results are doubtful; see the notes after them.", "values": {"refractive_index_at_long_wavelengths": 3.78, "electronic_permittivity": 14.3, "refractive_index_at_589_nm": 4.41, "refractive_index_at_589_nm_by_polarisation": {"along a": 4.4, "along b": 4.42, "along c": 4.4}, "birefringence_at_long_wavelengths": 0.009, "birefringence_at_589_nm": 0.029, "abbe_number": null, "onset_of_direct_absorption_at_1_per_μm_eV": 2.55, "onset_above_band_gap_eV": 0.43, "onset_of_direct_absorption_at_10_per_μm_eV": 2.66, "direct_absorption_at_589_nm_per_μm": 0, "efficiency_of_an_ideal_solar_cell_0.5_μm_thick_by_direct_absorption_percent": 9.1}, "structure": {"cell": {"a": 5.401, "b": 5.422, "c": 5.39}, "sites": [["Co", "4a", 0.0044, 0.2464, 0], ["P", "4a", 0.1152, 0.1307, 0.3835], ["S", "4a", 0.1143, 0.6373, 0.1119]], "relaxed_in": "r²SCAN", "starting_structure": "a calculated one from the Open Quantum Materials Database"}, "ground_state": {"method": "r²SCAN", "program": "dft", "energy_above_hull_meV_per_atom": 0, "magnetic_order": "none"}, "notes_on_the_results": {"notes": ["Every transition is moved up by 0.74 eV, which makes the least direct gap 2.55 eV, as in HSE06. The band gap in HSE06 is 2.12 eV, and without phonons nothing is absorbed between the two.", "The transition across r²SCAN's least direct gap, at a point near k = (0.38, 0.33, 0.03), is weak: its Kane energy 2|p|²/m is 0.36 eV, as a mean over polarisations (0.91 along a, 0.05 along b and 0.11 along c). The first transition at that point whose mean Kane energy is 1 eV or more lies 0.39 eV higher.", "The polarisations' onsets lie close together: their spread, from where one reaches 1 per μm to where all do, is 0.03 eV.", "Up to 10 eV, the mean ε₂, smoothed by 0.1 eV, has a peak of 30 at 3.3 eV.", "The mean index rises by 0.9497 from 656 to 486 nm, for an Abbe number of 3.6, which doesn't count, since the crystal absorbs at or near those wavelengths.", "Sunlight (AM1.5G) offers 12.0 mA/cm² above the band gap of 2.12 eV, of which a film 500 nm thick on a mirror, with no reflection at its front, absorbs 5.5 by direct transitions. With only the radiative loss of a perfect absorber with that gap, a film's efficiency would be 9.1%. With so indirect a gap a real film also absorbs with a phonon's help, as silicon does, and could be far more efficient.", "If this gap lies between the filled and the empty d levels of Co, HSE06 may overstate it, since in pyrite it sets such levels over 1 eV farther apart than GW does (Zhang and Jiang, 2021, Front. Chem. 9, 747972). The onsets would then be too high, and the index too low."]}, "run_times": {"this_property": ["HSE06 single point with band energies (12 atoms, 5×5×5 k-mesh, bands at 16 k-points): 38 s on 16 vCPUs (AMD EPYC).", "r²SCAN single point with independent-particle optics (12 atoms, 96 k-points, 48-point k-mesh for the optics, 112 bands, k·p interpolation between the k-points): 55 s on 4 vCPUs (AMD EPYC).", "r²SCAN single point with independent-particle optics (12 atoms, 96 k-points, 1 k-point for the optics, 38 empty bands): 22 s on 4 vCPUs (AMD EPYC).", "Together these used 15 vCPU-minutes."]}}